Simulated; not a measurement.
{"formula": "Rb2Mg3NpF12", "space_group": "R-3m", "property": "magnetic ordering temperature, exchange couplings and magnons", "method": {"name": "r²SCAN+U (U = 1 eV on Np) fit to collinear orders' energies, with a classical Monte Carlo", "program": "The DFT code and UppASD 6.0.2", "known_error": "Our tests had too few crystals with such spins to give its error."}, "notes": ["These values belong to the calculated collinear order, which may well not be the real one, and another order would have others.", "The couplings are from the energies of collinear orders, with the relaxed crystal held. 6 runs were made, in cells of up to 36 atoms. The k-meshes have 24 to 25 points.", "The remaining notes are on the crystal's structure and ground state.", "The ground state's moments on neptunium are the spins alone, without the orbital moments that spin–orbit coupling brings. The real moments on neptunium, and their order, may be quite different, or they may vanish.", "With spin–orbit coupling a gap in r²SCAN+U is usually too narrow, so it needn't be nearer the real one than the gap without.", "r²SCAN+U can choose the wrong magnetic order, or give one to a crystal that really has none."], "caution": "Some of these results are doubtful; see the notes after them.", "values": {"curie_temperature_K": null}, "structure": {"cell": {"a": 7.391, "c": 16.744}, "sites": [["Rb", "6c", 0, 0, 0.3948], ["Mg", "9d", 0.5, 0, 0.5], ["Np", "3a", 0, 0, 0], ["F", "18h", 0.1236, 0.8764, 0.1511], ["F", "18h", 0.1651, 0.8349, 0.9535]], "relaxed_in": "r²SCAN+U (U = 1 eV on Np)", "starting_structure": "a calculated one from the Alexandria database"}, "ground_state": {"method": "r²SCAN+U", "program": "dft", "energy_above_hull_meV_per_atom": 58, "magnetic_order": "ferromagnetic", "kind_of_order_is_decided_in_this_method": false}, "notes_on_the_results": {"notes": ["Because of the f moments of Np, none of the figures below is given as a value.", "They are fitted to E = −Σ J e·e over pairs of unit vectors, so a positive J favours parallel spins. There are 2 couplings, out to 7.4 Å, which take in those of longer bonds. The fit misses the energies by 0.00 meV per spin, where those energies span 0.00 meV per spin. The spins are Np 3.0 μB, by the orders' net moments. Spin–orbit coupling is left out, and the functional describes the f moments of Np badly, so what follows may be far from the truth.", "No coupling reaches 0.01 meV, so its spins are as good as free, and there are no values.", "The remaining notes are on the crystal's structure and ground state.", "The magnetic order is undecided, since the lowest states are too close to rank with confidence. The spins lie 7.0 Å or more apart and hardly couple, so they would be paramagnetic at all but the lowest temperatures."]}, "run_times": {"this_property": ["r²SCAN+U single point, 6 runs (36 atoms, spin-polarised): from 13 s (25 k-points) to 20 s (24 k-points) on 16 vCPUs (AMD EPYC), summing to 98 s."]}}